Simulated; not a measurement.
{"formula": "SiH2S", "space_group": "Pmmn", "property": "orbital make-up of the electronic states", "method": {"name": "r²SCAN+rVV10, with Löwdin's projections of the states", "program": "our DFT code", "known_error": "In our tests on 61 crystals, our DFT code and VASP agreed within 0.05 eV on a centre and 1 point on a share nine times in ten, but another choice of orbitals often changes a share by 10 to 60% of itself, and typically moves a centre by 0.1 eV, or by 0.3 for an early metal's d and 0.7 for a metal's p."}, "notes": ["Our DFT code projects the states on free atoms' orbitals, made orthogonal by Löwdin's method, and our own script averages over energy, so counts and shares are approximate.", "A shell's centre is the mean energy of the middle 80% of its filled states, over all its element's atoms, and its marks are the means around their 10% and 90% points. Its count includes its share of the bonds, so a formally empty shell has one too.", "Energies are from the valence-band top, and states are counted down to −12 eV, or −17 for Si 3p and S 3p. A shell may have gaps between its marks, so its centre is a mean and needn't be a level. Weight in a distant band can pull a mark far out, and the centre too.", "The shares of the highest filled and the lowest empty state are means over any states that are degenerate with them. Those within 0.3 eV can differ, since a flatter band nearby can outweigh that state.", "The rest of the states lies in shells that aren't named, such as most elements' outer s, or in no orbital, as between the atoms.", "The remaining notes are on the crystal's structure and ground state.", "The gap in r²SCAN+rVV10 is typically 20 to 30% too narrow, by our tests."], "structure": {"origin_choice": 2, "cell": {"a": 3.315, "b": 8.171, "c": 4.704}, "sites": [["Si", "2a", 0.25, 0.25, 0.113], ["H", "4e", 0.25, 0.1019, 0.932], ["S", "2b", 0.25, 0.75, 0.5991]], "relaxed_in": "r²SCAN+rVV10", "starting_structure": "a calculated one from the Alexandria database"}, "values": {"filled_shells": {"Si 3p": {"electrons_per_atom": 2.2, "centre_eV": null, "lower_mark_eV": null, "upper_mark_eV": -2.3}, "H 1s": {"electrons_per_atom": 1.1, "centre_eV": -3.65, "lower_mark_eV": -7.3, "upper_mark_eV": -0.8}, "S 3p": {"electrons_per_atom": 4.6, "centre_eV": -2.09, "lower_mark_eV": -5.7, "upper_mark_eV": -0.4}}, "shares_within_0.3_eV_of_the_valence_band_top_percent": {"S 3p": 75, "H 1s": 22, "Si 3p": 1, "the rest": 2}, "shares_within_0.3_eV_of_the_conduction_band_bottom_percent": {"Si 3p": 55, "S 3p": 21, "H 1s": 1, "the rest": 23}, "shares_of_the_highest_filled_state_percent": {"S 3p": 61, "H 1s": 36, "Si 3p": 1, "the rest": 2}, "shares_of_the_lowest_empty_state_percent": {"Si 3p": 57, "S 3p": 21, "the rest": 22}}, "ground_state": {"method": "r²SCAN+rVV10", "program": "our DFT code", "energy_above_hull_meV_per_atom": 17, "magnetic_order": "none"}, "notes_on_the_results": {"notes": ["Part of Si 3p lies far down, among the s bands, which pull its lower mark down to −11.1 eV, and can pull its centre too, which comes out at −4.12 eV, so neither is given as a value."]}, "run_times": {"this_property": ["Our DFT code, r²SCAN+rVV10 single point with density of states (8 atoms, 144 k-points, 1,428-point k-mesh for the density of states): 7 s on 16 vCPUs (Intel Xeon)."]}}